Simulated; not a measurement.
{"formula": "Zr2(PO4)3", "space_group": "Pbcn", "property": "magnetic ground state among collinear orders", "method": {"name": "r²SCAN", "program": "dft", "known_error": "On oxides and halides that come out as metals without a U in our tests, it told rightly whether a magnet has a net moment or is an antiferromagnet in 25 of 44, and gave moments to 32 of 38 that have no magnetic order. Its competing phases and elements may have used any of our builds. Put on one zero, their energies agreed within 0.13 meV per atom in nine of ten, but about one magnetic run in fifty ended in another state."}, "notes": ["The moments are spins alone, and a site's is that within a sphere whose radius is about 0.4 of its atom's shortest bond.", "A label such as O3 counts that element's sites, in the structure's order.", "r²SCAN can give a metal moments that are too large, or that the real one lacks, and can choose the wrong order."], "caution": "Some of these results are doubtful; see the notes after them.", "values": {"magnetic_order": "ferromagnetic", "kind_of_order_is_decided_in_this_method": false, "net_moment_μB_per_formula_unit": 1.0, "magnetisation_T": 0.045, "site_moments_μB": {"O3": 0.09, "O2": 0.08, "O6": 0.04, "O5": 0.05, "O1": 0.08, "O4": 0.09}, "spin_polarisation_at_fermi_level_percent": -98, "whole_band_gap_of_the_insulating_spin_eV": 5.44, "list_of_orders": [{"order": "parallel spins", "energy_meV_per_magnetic_atom": 0}, {"order": "no moments", "energy_meV_per_magnetic_atom": 4.8}]}, "structure": {"cell": {"a": 12.614, "b": 8.994, "c": 9.044}, "sites": [["Zr", "8d", 0.1184, 0.25, 0.0331], ["P", "4c", 0, 0.5316, 0.25], ["P", "8d", 0.1434, 0.1116, 0.3914], ["O", "8d", 0.0361, 0.1739, 0.4386], ["O", "8d", 0.0658, 0.3702, 0.8522], ["O", "8d", 0.0751, 0.434, 0.1591], ["O", "8d", 0.1431, 0.0573, 0.9129], ["O", "8d", 0.163, 0.1473, 0.2284], ["O", "8d", 0.2307, 0.1795, 0.4873]], "relaxed_in": "r²SCAN", "starting_structure": "a calculated one from the Materials Project"}, "ground_state": {"method": "r²SCAN", "program": "dft", "energy_above_hull_meV_per_atom": 62}, "notes_on_the_results": {"notes": ["By their coarse meshes of k-points, the list's energies can be several meV off.", "The polarisation is averaged over about 0.1 eV, and is negative since it favours the minority spin.", "The crystal's relaxation began in space group P2_1/c with 68 atoms in the primitive cell, and ended within 0.03 Å of the higher symmetry of space group Pbcn.", "The magnetic order is undecided, since the lowest states are too close to rank with confidence. One of them has a net moment of 0.5 μB per formula unit, and the values are for another.", "No state is clearly lower than this one, of those found from 11 collinear starts. The list's distances and energies, per magnetic atom, are from rougher runs with fewer k-points, on the structure relaxed from parallel spins. With the two compared states relaxed and with the full k-points, the best other state lies 4.7 meV per magnetic atom higher. One rougher run, whose opposed spins are slight within the atomic spheres, ended 2.5 meV per magnetic atom above parallel spins, and isn't counted among the other states. So parallel spins may lead by less or not at all. The atoms that count as magnetic here are 5/6 of the O.", "The ground state's Fermi level lies about 0.2 eV below a gap of about 5.1 eV, with 4 holes between them for every 68 atoms. It is a half-metal, with its gap in the majority spin. The crystal's carriers and moments are those of holes in its anions' p bands. A functional without exact exchange spreads such holes too far, and so can a hybrid on the same symmetric structure. A real crystal would probably trap them, on single anions or in bonds between two, and not be a magnetic metal."]}}